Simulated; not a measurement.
{"formula": "Cs2NiH4", "space_group": "I4/mmm", "property": "effective masses", "method": {"name": "r²SCAN without spin–orbit coupling or phonons, as the bare bands' conductivity masses, averaged over each edge's carriers at 300 K", "program": "The DFT code and BoltzTraP2 26.3.1"}, "notes": ["A carrier's mass is the harmonic mean over directions.", "The distance to the next band is the least at one k-point, among the states within 0.1 eV of the edge.", "Values are capped at 50 mₑ. A heavier mass is only rough, and the interpolation's noise can make it far too light.", "Coordinates of k are in the reciprocal axes of the conventional cell.", "The remaining notes are on the crystal's structure and ground state.", "The gap in r²SCAN is typically 20 to 30% too narrow, by our tests."], "caution": "Some of these results are doubtful; see the notes after them.", "structure": {"cell": {"a": 6.189, "c": 8.418}, "sites": [["Cs", "4d", 0, 0.5, 0.25], ["Ni", "2a", 0, 0, 0], ["H", "8h", 0.1743, 0.1743, 0]], "relaxed_in": "r²SCAN", "starting_structure": "a calculated one, made by putting other elements into a structure from the Materials Project or the Crystallography Open Database and relaxing it with the learned potential PET-OMat"}, "values": {"electron_mass_mₑ": 0.58, "electron_masses_by_direction_mₑ": {"in the ab plane": 0.52, "along c": 0.74}, "electron_density_of_states_mass_mₑ": 0.91, "effective_density_of_conduction_states_at_300_K_per_cm3": 2.2e+19, "conduction_bottom_at": "near k = (0, 0, 0.65)", "distance_to_the_next_conduction_band_eV": 1.15, "hole_mass_mₑ": 12, "hole_masses_by_direction_mₑ": {"in the ab plane": 8.1, "along c": "over 50"}, "hole_density_of_states_mass_mₑ": 16, "effective_density_of_valence_states_at_300_K_per_cm3": 1.6e+21, "valence_top_at": "zone-boundary point k = (0.5, 0.5, 0.5)", "distance_to_the_next_valence_band_eV": 0.24}, "ground_state": {"method": "r²SCAN", "program": "dft", "energy_above_hull_meV_per_atom": 14, "magnetic_order": "none"}, "notes_on_the_results": {"notes": ["Holes, whose edge lies at the zone-boundary point k = (0.5, 0.5, 0.5): 8.05 mₑ in the ab plane and 520 along c, with a harmonic mean of 12.0. Their density-of-states mass, with all bands and valleys, is 16.1 mₑ. At the edge's own wavevector, the next band lies 0.38 eV lower. Among the states within 0.1 eV of the edge, that vertical distance falls to about 0.24 eV.", "The gap of these bands, 1.37 eV, is well under HSE06's with spin–orbit coupling, 2.71, but HSE06 can overstate the gaps of such compounds, so either may be the nearer."], "on_the_method": {"known_error": "We have no test on bands as narrow as its holes', whose masses depend strongly on the functional, and whose real carriers often hop as small polarons."}}, "run_times": {"this_property": ["r²SCAN single point with band energies, 4 runs (7 atoms, 75 k-points): from 4 s (bands at 1 k-point) to 16 s (bands at 113 k-points) on 4 vCPUs (Intel Xeon), summing to 44 s.", "r²SCAN single point with band energies, 2 runs (7 atoms, 75 k-points, bands at 320 k-points): 10 to 11 s each on 16 vCPUs (Intel Xeon).", "BoltzTraP2, band interpolation and Boltzmann transport (7 atoms, 4 bands, 256 irreducible k-points): 6 s on 4 vCPUs (AMD EPYC).", "Together these used 8.9 vCPU-minutes."]}}